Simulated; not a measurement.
{"formula": "Na6PdAu2", "space_group": "R-3m", "property": "relaxed structure and formation energy", "method": {"name": "r²SCAN", "program": "dft", "known_error": "On alloys and other crystals with few anions or none in our tests, it missed measured formation enthalpies by 0.05 eV per atom and volumes by 1.5% on average. Its competing phases and elements may have used any of our builds. Put on one zero, their energies agreed within 0.13 meV per atom in nine of ten, but about one magnetic run in fifty ended in another state."}, "notes": ["A learned potential took the relaxation's first steps, and DFT finished it. No distortion of lower symmetry was looked for, except any that an order of spins or orbitals brings, so the crystal may be unstable against one.", "The values with spin–orbit coupling rest on a further run, with no atom moved. All the others leave it out.", "The hull is built from a list of measured and predicted phases of these elements, in the same method. Most of those were relaxed by a learned potential and then loosely by DFT, which in a few left the potential's cell as it was.", "In our tests the cohesive energies of 22 transition metals missed by 0.4 eV per atom on average, and a compound carries its elements' errors in proportion.", "The states at the Fermi level are averaged over about 0.1 eV.", "A label such as Na1 counts that element's sites, in the structure's order.", "The formation energy is relative to bcc Na, fcc Pd (ferromagnetic in r²SCAN, unlike the real metal; the moments lower that metal by about 10 meV per Pd atom) and fcc Au.", "Our list of phases has no other structure of this formula, so none was compared."], "structure": {"cell": {"a": 4.987, "c": 29.912}, "sites": [["Na", "6c", 0, 0, 0.1913], ["Na", "6c", 0, 0, 0.3037], ["Na", "6c", 0, 0, 0.4157], ["Pd", "3a", 0, 0, 0], ["Au", "6c", 0, 0, 0.0894]], "relaxed_in": "r²SCAN", "before_relaxation": {"source": "a calculated one from the Alexandria database", "space_group": "R-3m", "cell": {"a": 5.036, "c": 30.371}, "sites": [["Na", "6c", 0, 0, 0.1913], ["Na", "6c", 0, 0, 0.3036], ["Na", "6c", 0, 0, 0.4146], ["Pd", "3a", 0, 0, 0], ["Au", "6c", 0, 0, 0.0899]]}}, "values": {"formation_energy_eV_per_atom": -0.2, "energy_above_hull_meV_per_atom": 20, "cohesive_energy_eV_per_atom": 2.13, "band_gap_eV": 0.0, "states_at_fermi_level_per_eV_per_atom": 0.33, "unenhanced_sommerfeld_coefficient_mJ_per_K2_per_mol_of_atoms": 0.78, "density_g_per_cm3": 4.94, "volume_Å3_per_atom": 23.86, "magnetic_order": "none", "formation_energy_with_spin_orbit_eV_per_atom": -0.194, "band_gap_with_spin_orbit_eV": 0.0, "states_at_fermi_level_with_spin_orbit_per_eV_per_atom": 0.31, "dimensions_of_bonding": 3, "is_polar": false, "nearest_neighbours_Å": {"Pd–Au": 2.67, "Na–Au": 2.89, "Na–Pd": 3.01}, "neighbours": {"Na1": "4 Au (1 at 3.05 and 3 at 3.28 Å) and 7 Na (3 at 3.23, 1 at 3.36 and 3 at 3.39 Å)", "Na2": "3 Pd at 3.01 Å, 8 Na at 3.28 to 3.38 Å and 3 Au at 3.39 Å", "Na3": "3 Au at 2.89 Å and 7 Na (3 at 3.28, 1 at 3.35 and 3 at 3.39 Å)", "Pd": "2 Au at 2.67 Å (180° apart) and 6 Na at 3.01 Å", "Au": "1 Pd at 2.67 Å and 10 Na at 2.89 to 3.39 Å"}, "lowest_mixture_of_other_formulas": [{"formula": "Na2Au", "space_group": "I4/mcm", "share_of_atoms": 0.667, "formation_energy_eV_per_atom": -0.284, "structure_is_from": "the Materials Project"}, {"formula": "Na6Pd7", "space_group": "R-3m", "share_of_atoms": 0.206, "formation_energy_eV_per_atom": -0.148, "structure_is_from": "Alexandria"}, {"formula": "Na", "share_of_atoms": 0.127}], "energy_above_that_mixture_meV_per_atom": 20}, "notes_on_the_results": {"notes": ["The relaxed crystal is itself among the listed phases, one from Alexandria.", "No lower state came from starting with parallel spins."]}, "run_times": {"relaxation_and_ground_state": ["The learned potential PET-MAD, first guess at the structure, which DFT may not use (9 atoms): 20 s on 4 vCPUs (AMD EPYC).", "r²SCAN single point, 5 runs (9 atoms): from 8 s (196 k-points, light settings) to 17 s (196 k-points, spin-polarised, light settings) on 4 vCPUs (Intel Xeon), summing to 65 s.", "r²SCAN relaxation (9 atoms, 242 k-points, 5 steps): 8 s on 16 vCPUs (Intel Xeon).", "r²SCAN single point with band energies (9 atoms, 256 k-points, bands at 150 k-points): 10 s on 16 vCPUs (Intel Xeon).", "r²SCAN single point with density of states (9 atoms, 100 k-points, 800-point k-mesh for the density of states): 17 s on 4 vCPUs (Intel Xeon).", "r²SCAN+SOC single point with density of states (9 atoms, 100 k-points, 800-point k-mesh for the density of states): 18 s on 16 vCPUs (Intel Xeon).", "Together these used 16 vCPU-minutes."]}}